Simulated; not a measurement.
{"formula": "Ba2YbIrO6", "space_group": "Fm-3m", "property": "lattice thermal conductivity", "of": {"temperature_K": 600}, "method": {"name": "the phonons' Boltzmann equation with three-phonon, four-phonon and isotope scattering but none by electrons or spins, and wave-like tunnelling between branches, on forces from r²SCAN", "program": "The DFT code, phono3py 4.13 and FourPhonon 1.3, with our own scripts for the force constants", "known_error": "In our test on six metals, against the lattice's part in published calculations that have the electrons' scattering, three came within 15% and three were about 2 to 4 times too high, and four carbides and nitrides that we checked for their high values were 4 to 9 times too high."}, "notes": ["The crystal is taken as perfectly ordered, and any mixing of its elements on one kind of site, as in a solid solution, would usually lower the conductivity, and greatly if their masses differ widely.", "The conductivity is a mean over directions, for the perfect lattice as it is at 0 K, whether or not that survives to this temperature.", "The force constants were fitted to the forces in 52 randomly displaced supercells, without the long-range forces of Born charges, which need a gap.", "The forces are those of the ferromagnetic state that was calculated, at 0 K. Heat that the spins carry is left out, and so is their scattering of phonons. That scattering would lower the lattice's part, above all where the spins are disordered.", "In r²SCAN the crystal has no gap, or one of under 0.1 eV. Heat that electrons carry, which is most of a good metal's, is left out, and so is their scattering of phonons. In our test, InAs, InSb and black phosphorus, whose calculated gaps are under 0.1 eV, came within 13% of their measured conductivities. Cu, TiC and θ-TaN came within 15% of the lattice's part in published calculations that have that scattering, but W was 4 times as high. Al was about 2 to 3.5 times as high as published even without it. TiN, HfN, TaC and NbC, which were checked for their high values, were 4 to 9 times as high as published lattice parts.", "The strongest bonds set the cubic forces' share, which says little of a loosely held atom.", "The carriers' medians are weighted by the heat that each mode carries, and that of the free path needn't be the product of the other two. These medians follow whichever modes still carry the heat, so more scattering can raise them.", "Branches are counted from the lowest at each wavevector.", "The phonons' mesh has 729 wavevectors, and a listed mode's share of the heat is that of all its equivalent wavevectors together. The modes nearest Γ also stand for the longer waves that the mesh misses, so their shares, and those of the lowest frequencies, depend on the mesh. The four-phonon rates are sampled at random, so the lifetime and share of a mode that is scattered mostly that way can be far off.", "Tunnelling between branches is in the conductivity, and is left out of the shares of the heat and of the medians.", "The heat capacity and the diffusivity too are the vibrations' alone.", "The supercells' electrons are smeared by 0.2 eV, which weakens any anomaly that comes from the Fermi surface.", "Wavevectors q are in the reciprocal axes of the conventional cell.", "The values leave out spin–orbit coupling.", "The remaining notes are on the crystal's structure and ground state.", "r²SCAN binds trivalent Yb too weakly, by about 0.6 eV for each Yb atom beyond its usual error, and divalent YbCl₂ by 0.4, in our tests against measurement. It also puts Yb's filled 4f levels too high, which narrows the gap of a compound of divalent Yb or closes it.", "The magnetic orders were compared without spin–orbit coupling, which is strong on Ir, and can change which is lowest.", "r²SCAN can give a metal moments that are too large, or that the real one lacks, and can choose the wrong order."], "caution": "Some of these results are doubtful; see the notes after them.", "structure": {"cell": {"a": 8.307}, "sites": [["Ba", "8c", 0.25, 0.25, 0.25], ["Yb", "4a", 0, 0, 0], ["Ir", "4b", 0.5, 0.5, 0.5], ["O", "24e", 0.2636, 0, 0]], "relaxed_in": "r²SCAN", "starting_structure": "a calculated one from the Alexandria database"}, "values": {"conductivity_W_per_m_K": 3.2, "isotopically_pure_conductivity_W_per_m_K": 3.2, "conductivity_in_100_nm_grains_W_per_m_K": 2.7, "frequency_below_which_heat_is_carried_in_100_nm_grains_cm-1": {"50%": 99, "90%": 277}, "percent_of_heat_by_the_lowest_three_branches_in_100_nm_grains": 48, "lattice_thermal_diffusivity_mm2_per_s": 1.1, "isochoric_heat_capacity_MJ_per_m3_K": 2.75, "heat_carriers": {"median_free_path_nm": 6.7, "median_speed_km_per_s": 2.4, "median_lifetime_ps": 3.5, "percent_of_heat_capacity_that_carries_half_the_heat": 2.8}, "frequency_below_which_heat_is_carried_cm-1": {"50%": 75, "90%": 191}, "percent_of_heat_by_frequency_cm-1": {"0 to 50": 31, "50 to 100": 26, "100 to 150": 27, "150 to 200": 7, "200 to 250": 0, "250 to 300": 2, "300 to 350": 3, "over 350": 4}, "percent_of_heat_by_branch": {"1": 17, "2": 16, "3": 21, "4": 1, "5": 1, "6": 1, "7 to 30": 43}, "modes_that_carry_the_most_heat": [{"branch": 3, "at": "q = (1/9, 1/9, 1/9)", "equivalent_wavevectors": 8, "frequency_cm-1": 40, "speed_km_per_s": 5.0, "lifetime_ps": 15, "percent_of_heat": 7.6}, {"branch": 3, "at": "q = (2/9, 0, 0)", "equivalent_wavevectors": 6, "frequency_cm-1": 50, "speed_km_per_s": 5.0, "lifetime_ps": 10, "percent_of_heat": 3.6}, {"branch": 2, "at": "q = (1/9, 1/9, 1/9)", "equivalent_wavevectors": 8, "frequency_cm-1": 25, "speed_km_per_s": 3.1, "lifetime_ps": 18, "percent_of_heat": 3.6}, {"branch": 1, "at": "q = (1/9, 1/9, 1/9)", "equivalent_wavevectors": 8, "frequency_cm-1": 25, "speed_km_per_s": 3.1, "lifetime_ps": 18, "percent_of_heat": 3.6}, {"branch": 3, "at": "q = (1/3, 1/9, 1/9)", "equivalent_wavevectors": 24, "frequency_cm-1": 74, "speed_km_per_s": 3.9, "lifetime_ps": 5.2, "percent_of_heat": 3.4}, {"branch": 3, "at": "q = (2/9, 2/9, 0)", "equivalent_wavevectors": 12, "frequency_cm-1": 64, "speed_km_per_s": 4.4, "lifetime_ps": 7.0, "percent_of_heat": 3.2}, {"branch": 2, "at": "q = (1/3, 1/9, 1/9)", "equivalent_wavevectors": 24, "frequency_cm-1": 43, "speed_km_per_s": 2.7, "lifetime_ps": 6.8, "percent_of_heat": 2.2}, {"branch": 1, "at": "q = (1/3, 1/9, 1/9)", "equivalent_wavevectors": 24, "frequency_cm-1": 42, "speed_km_per_s": 2.7, "lifetime_ps": 6.8, "percent_of_heat": 2.1}], "heat_capacity_weighted_anharmonic_linewidth_percent_of_frequency": 3.5, "cubic_forces_at_classical_thermal_displacements_percent_of_harmonic": 21, "four_phonon_percent_of_heat_carrying_phonons_scattering": 26, "tunnelling_percent_of_conductivity": 11}, "ground_state": {"method": "r²SCAN", "program": "dft", "energy_above_hull_meV_per_atom": 0, "magnetic_order": "ferromagnetic"}, "notes_on_the_results": {"notes": ["The conductivity would be 42% higher without four-phonon scattering, and unchanged in the relaxation-time approximation.", "Our own correction for the longest sound waves, which phono3py's mesh samples poorly, gives 10% of the conductivity.", "The grains' walls are taken to scatter every phonon. The conductivity in grains includes 0.34 W/(m K) of tunnelling, which was calculated again with the walls' scattering added to the modes' widths.", "Tunnelling isn't calculated again for the mean values without four-phonon scattering and with one isotope of each element, but is held at 0.34 W/(m K).", "By the fitted force constants, the lowest optical mode at Γ is 92 cm⁻¹, with 100% of its kinetic energy on O; and the lowest mode of the waves that double the cell, at X, is 82 cm⁻¹, moving the atoms mostly along the wavevector, with 100% of its kinetic energy on Ba. A mode can be low because its atoms are heavy, so these shares needn't show which atom is held most loosely.", "The fitted force constants give no imaginary phonon.", "Its harmonic spectrum, by frozen waves, isn't settled, since shifts of the atoms by about 0.003 Å changed the energy or the moments by more than harmonic forces allow. So its stability isn't known, and the same may have spoilt the numbers here.", "The remaining notes are on the crystal's structure and ground state.", "With an open 4f shell on Yb, the crystal may really have a gap: in our tests r²SCAN left none in NaYbS₂, to which HSE06 gave 2.2 eV."]}, "run_times": {"this_property": ["Drawing of randomly displaced supercells: 1 s on 4 vCPUs (Intel Xeon).", "r²SCAN single point, 56 runs (spin-polarised): from 46 s (30 atoms, 50 k-points) to 4.2 min (50 atoms, 30 k-points) on 16 vCPUs, summing to 1.7 h.", "phono3py and FourPhonon, phonon Boltzmann transport with three-phonon scattering and randomly sampled four-phonon processes, after a fit of force constants to given forces (10 atoms, 729 three-phonon q-points): 41 s on 16 vCPUs (Intel Xeon).", "Together these used 27 vCPU-hours."]}}